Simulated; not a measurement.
{"formula": "CrSb2F", "space_group": "I4/mmm", "property": "magnetocrystalline anisotropy and orbital moments", "method": {"name": "r²SCAN with spin–orbit coupling, in the projected form, by second variation, summed by tetrahedra", "program": "dft", "known_error": "On 20 ferromagnetic metals in our tests, given their measured structures and orders, it had the measured easy direction for 16 and the anisotropy constant within a factor of two for 10, but another order can reverse its sign. r²SCAN has no unique form for spins that can tilt. On 60 random magnets with small cells, in the DFT code but with smearing, older PAW data and coarser k-meshes, the spin–orbit part in its multicollinear form, which we trust less, differed from the projected form's by a median of 21%, and had the other sign for 6. In the projected form, second variation came within 10% of self-consistent runs for 56 of the 58 of those that had both."}, "notes": ["The remaining notes are on the crystal's structure and ground state.", "r²SCAN can give a metal moments that are too large, or that the real one lacks, and can choose the wrong order."], "caution": "The crystal's structure or ground state is in some doubt; see the notes after the results.", "values": {"anisotropy_constant_MJ_per_m3": 0.67, "anisotropy_energy_meV_per_magnetic_atom": 0.31, "easy_axis": "c", "direction_is_clear_of_the_k_point_error": true, "orbital_moments_μB": {"spins along c": {"Cr": -0.01}, "spins along a": {"Cr": 0.004}}}, "structure": {"cell": {"a": 4.499, "c": 7.215}, "sites": [["Cr", "2a", 0, 0, 0], ["Sb", "4d", 0, 0.5, 0.25], ["F", "2b", 0, 0, 0.5]], "relaxed_in": "r²SCAN", "starting_structure": "a calculated one from the Alexandria database"}, "ground_state": {"method": "r²SCAN", "program": "dft", "energy_above_hull_meV_per_atom": 594, "magnetic_order": "antiferromagnetic"}, "notes_on_the_results": {"notes": ["In the calculated order, spins are parallel out to 4.50 Å, and opposed in all of the Cr–Cr pairs at 4.81 Å and in none at 6.36 Å. The real crystal's pattern can be another.", "Spin–orbit coupling is added to the collinear state by second variation. In r²SCAN the spin moments within atomic spheres are Cr ±3.56, F ±0.07 μB.", "The easy axis is c. Spins at right angles to it, along a, cost 0.307 meV per magnetic atom more, so K = 0.67 MJ/m³, to within about 0.08 from the k-points and how they are summed.", "In meV per magnetic atom, the energy along a less that along c is made of +0.43 from spin–orbit coupling in second variation with smearing, −0.07 from removing the smearing and −0.05 from the dipolar fields between the atoms (without a sample's shape). Half the change in each element's spin–orbit energy is Cr +0.38, Sb +0.33, F −0.01. That splits what two elements cause together equally between them, and would add up to the first part if second order were exact. Here the shares add up to +0.70, which is far from it, so they are at best a rough guide to which element causes the anisotropy.", "Orbital moments are means over a site's atoms, projected on orthogonalised (Löwdin) atomic orbitals, in second variation, and positive where parallel to the atom's spin.", "The dipolar part is summed over the spin density of the run without spin–orbit coupling. It leaves out each atom's field on itself, taking an atom to be all the points that lie nearest to it. With touching spheres as the atoms, it would be −0.054 meV per magnetic atom, in place of −0.052.", "In its projected form, r²SCAN sees the spin density only along the direction that is being tested, so a tilt of the spins away from that direction has no exchange field.", "By the DFT code's own check, second variation's spin–orbit part may be off even in sign, through terms of higher order in the coupling or too coarse a k-mesh.", "The finest k-mesh has 10,935 points. The directions' energies are summed on it by tetrahedra, which have no smearing but converge more slowly with the k-mesh. The density, the spin and orbital moments and the elements' shares have a Gaussian smearing of 0.1 eV. The PAW data and the cutoff, of 627 eV, are the defaults of the DFT code.", "The anisotropy is for 0 K, and includes the dipolar energy. We haven't tested the orbital moments against measurements. The anisotropy belongs to the distorted crystal, and can be quite different in space group Fm-3m, with which the relaxation began.", "The remaining notes are on the crystal's structure and ground state.", "The crystal's relaxation began in space group Fm-3m with 4 atoms in the primitive cell, and didn't keep that symmetry.", "Against the structure on which the magnetic orders were first compared, the lowest one's relaxation strains the crystal by up to 8.3%."]}, "run_times": {"this_property": ["r²SCAN single point (8 atoms, 405 k-points, spin-polarised): 18 s on 4 vCPUs (Intel Xeon).", "NumPy and SciPy, dipolar sum over the spin density: 4 s on 4 vCPUs (Intel Xeon).", "r²SCAN single point with force-theorem magnetic anisotropy, continued from the converged state, 2 runs (8 atoms, 405 k-points, spin-polarised): 3.9 min (3,240-point k-mesh for the non-self-consistent bands) and 7.2 min (10,935-point k-mesh for the non-self-consistent bands) on 4 vCPUs (Intel Xeon).", "Together these used 46 vCPU-minutes."]}}